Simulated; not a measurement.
{"formula": "TiMo3Fe8", "space_group": "P3m1", "property": "plasma frequency and Fermi velocity", "method": {"name": "r²SCAN", "program": "The DFT code and BoltzTraP2 26.3.1", "known_error": "In our tests on 28 metals, its plasma frequencies missed the measured ones by 13% in the median and were mostly too high, most of all in the magnets Fe and FeSn, at 1.7 and 2.6 times the measured."}, "notes": ["BoltzTraP2 interpolated the bands from 1117 irreducible k-points. The sums over the Fermi surface are at 300 K, without spin–orbit coupling. The plasma frequency is Drude's, unscreened. All electrons are taken to have one mean free path λ, which isn't calculated. Correlations that make electrons heavier are left out.", "These are the figures of the magnetic order that is given, and can change much with that order.", "The remaining notes are on the crystal's structure and ground state.", "r²SCAN puts the magnetic metals Cr, Fe and Co too low in energy beside many of their compounds, so one that has been made can seem unstable, most of all where that element is among its competing phases.", "r²SCAN can give a metal moments that are too large, or that the real one lacks, and can choose the wrong order."], "structure": {"cell": {"a": 4.811, "c": 7.844}, "sites": [["Ti", "1a", 0, 0, 0], ["Mo", "1a", 0, 0, 0.3853], ["Mo", "1b", "1/3", "2/3", 0.4996], ["Mo", "1b", "1/3", "2/3", 0.8751], ["Fe", "1c", "2/3", "1/3", 0.4385], ["Fe", "1c", "2/3", "1/3", 0.9383], ["Fe", "3d", 0.4974, 0.5026, 0.1892], ["Fe", "3d", 0.8359, 0.1641, 0.6894]], "relaxed_in": "r²SCAN", "starting_structure": "a calculated one from the Alexandria database"}, "values": {"plasma_frequency_eV": 2.39, "rms_fermi_velocity_1e5_m_per_s": 2.01, "resistivity_times_mean_free_path_1e-16_ohm_m2": 19.5, "lowest_plasma_frequency_eV": 2.39, "highest_plasma_frequency_eV": 2.4, "resistivity_times_mean_free_path_along_best_axis_1e-16_ohm_m2": 19.1, "resistivity_times_mean_free_path_along_worst_axis_1e-16_ohm_m2": 19.7, "spin_polarisation_of_current_percent": -38}, "ground_state": {"method": "r²SCAN", "program": "dft", "energy_above_hull_meV_per_atom": 130, "magnetic_order": "ferromagnetic"}, "notes_on_the_results": {"notes": ["The plasma frequency is 2.39 eV in the ab plane and 2.40 along c, with a root mean square of 2.39.", "The resistivity times λ is 19.7 × 10⁻¹⁶ Ω m² in the ab plane and 19.1 along c, with a harmonic mean of 19.5.", "The mean plasma frequency is 1.34 eV for the majority spin and 1.99 eV for the minority spin, which add in squares. In these sums the two spins have 0.44 and 0.27 states per eV and atom, with root-mean-square velocities of 1.43 and 2.69 × 10⁵ m/s. With one relaxation time, the current's spin polarisation is 38%, in favour of the minority spin."]}, "run_times": {"this_property": ["r²SCAN single point with band energies, 11 runs (12 atoms, 800 k-points, spin-polarised): from 31 s (bands at 69 k-points) to 91 s (bands at 320 k-points) on 16 vCPUs (AMD EPYC), summing to 12 min.", "BoltzTraP2, band interpolation and Boltzmann transport, 4 runs (12 atoms, 17 bands): from 5 s (69 irreducible k-points) to 14 s (1,117 irreducible k-points) on 4 vCPUs (AMD EPYC), summing to 31 s.", "Together these used 3.2 vCPU-hours."]}}